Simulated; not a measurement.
{"formula": "V5Mn6Ge", "space_group": "Cmmm", "property": "magnetic ground state among collinear orders", "method": {"name": "r²SCAN", "program": "dft", "known_error": "On metals of V to Ni other than oxides and halides in our tests, it told rightly whether a magnet has a net moment or is an antiferromagnet in 82 of 96, made strong magnets' net moments 14% too large on average, and gave moments to 13 of 22 that have no magnetic order. Its competing phases and elements may have used any of our builds. Put on one zero, their energies agreed within 0.13 meV per atom in nine of ten, but about one magnetic run in fifty ended in another state."}, "notes": ["The moments are spins alone, and a site's is that within a sphere whose radius is about 0.4 of its atom's shortest bond.", "A label such as V1 counts that element's sites, in the structure's order.", "The polarisation is averaged over about 0.1 eV.", "Moments that are too large can reverse the polarisation's sign, as they do in iron.", "In our tests r²SCAN made most magnetic metals' net moments too large, a few by over half. A weak moment can be several times too large, and even a large one may not be real.", "r²SCAN's large moments on V made several metals' volumes over 5% too large in our tests."], "caution": "Some of these results are doubtful; see the notes after them.", "structure": {"cell": {"a": 4.237, "b": 12.721, "c": 6.004}, "sites": [["V", "2a", 0, 0, 0], ["V", "4i", 0, 0.3334, 0], ["V", "4j", 0, 0.3367, 0.5], ["Mn", "4l", 0, 0.5, 0.2429], ["Mn", "8n", 0, 0.1682, 0.248], ["Ge", "2d", 0, 0, 0.5]], "relaxed_in": "r²SCAN", "starting_structure": "a calculated one from the Alexandria database"}, "values": {"magnetic_order": "ferrimagnetic", "kind_of_order_is_decided_in_this_method": true, "net_moment_μB_per_formula_unit": 5.09, "magnetisation_T": 0.37, "site_moments_μB": {"V1": -1.98, "V2": -2.05, "V3": -2.1, "Mn1": 2.94, "Mn2": 2.94, "Ge": -0.06}, "spin_polarisation_at_fermi_level_percent": 64, "list_of_orders": [{"order": "the ground state's order (spins opposed in all of the Mn1–V1 pairs at 2.57 Å, all of the Mn2–V2 pairs at 2.58 Å and all of the Mn1–V3 pairs at 2.59 Å)", "energy_meV_per_magnetic_atom": 0}, {"order": "spins opposed in all of the Mn1–V1 pairs at 2.57 Å, 2/3 of the Mn2–V2 pairs at 2.58 Å and all of the Mn1–V3 pairs at 2.59 Å", "energy_meV_per_magnetic_atom": 198}, {"order": "spins opposed in half of the Mn1–V3 pairs at 2.59 Å (0.3 μB on only 2/5 of the V)", "energy_meV_per_magnetic_atom": 328}]}, "ground_state": {"method": "r²SCAN", "program": "dft", "energy_above_hull_meV_per_atom": 0}, "notes_on_the_results": {"notes": ["By their coarse meshes of k-points, the list's energies can be several meV off.", "Spins are opposed in all of the Mn1–V1 pairs at 2.57 Å and in all of the Mn1–V2 pairs at 2.57 Å.", "This is the lowest state found from 85 collinear starts. The list's distances and energies, per V or Mn atom, are from rougher runs with fewer k-points, on the structure relaxed from parallel spins. Some spins of a parallel start turned over by themselves, so there is no relaxed parallel state to compare with. The list leaves out the state without moments, which lies at +331.", "By our own fit to the orders' energies, the couplings compete. So a non-collinear order, which this search leaves out, is likely to be lower."]}}